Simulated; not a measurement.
{"material": "amorphous As₃₂Sn₇Te₆₁", "family": "infrared chalcogenide glasses", "design": {"base": "Te", "second": "As", "second_percent": 32, "third": "Sn", "third_percent": 7, "fourth": null, "fourth_percent": 0}, "nominal_atomic_percent": {"As": 32.0, "Sn": 7.0, "Te": 61.0}, "method": "One cell of this glass, which learned potentials quenched from the melt and DFT then relaxed. One cell's values scatter about the glass's. The melts were cooled under a load, which was chosen to bring six trial glasses near their measured densities. So fast a quench leaves more disorder than a real glass has, and the composition may really crystallise or unmix. VASP then calculated the cells in r²SCAN+rVV10 at one k-point, without spin. A cell counts as relaxed if no force is over 0.15 eV/Å. A learned potential proposes how the ions follow a strain or a field, and directions in which it slides are pinned. That can leave one cell's modulus a fifth too high. The moduli are Voigt's averages, an upper bound. Neighbours are counted within 0.4 Å of the sum of their covalent radii but not across four-membered rings, and their means are over the atoms. The mean bond length averages each kind of bond's median. The formation energy is from the elements' crystals and molecules, whose runs had their own cutoff and k-meshes, with no correction. The electrons' responses are plain r²SCAN's. The spectrum is of independent electrons on a finer mesh, with the empty bands raised by HSE06's shift. Tauc's line is fitted where α is 100,000 to 400,000 per cm. The index is at 1550 nm, from that spectrum alone. The index leaves out the defects' absorption, below the Tauc gap or under 0.25 eV in r²SCAN. A nearly gapless cell's index can be a fifth from the others'.", "check_against_measurements": {"summary": "Against measurements on chalcogenide films and glasses, this method's mean error, and its root-mean-square error in a change, were: density 3% low and 4% (32 cases, and 1 with no value); Young's modulus 14% low and 20% (32 cases); index 7% high and 11% (18 cases); dielectric constant κ 4% high and 24% (8 cases, and 2 with no value); Tauc gap 22% low and 29% (27 cases). Over amorphous materials of all sorts, they were 1% high and 2% for 50 bond lengths, and 1% high and 13% for 53 coordination numbers. Between like materials the Tauc gap did no better than predicting no change. There were too few cases to judge dielectric constant κ. No formation energy or thermal conductivity was compared.", "properties": {"density": {"bar": "met", "least_change_taken_as_resolved": "10%"}, "Young's modulus": {"bar": "missed, with an error in a change of 20%, against a bar of 13% and 44% for predicting no change", "least_change_taken_as_resolved": "22%"}, "refractive index": {"bar": "missed, with an error in a change of 11%, against a bar of 3.5% and 22% for predicting no change", "least_change_taken_as_resolved": "13%"}, "mean bond length": {"bar": "missed, with an error in a change of 2.7% among films, against a bar of 2% and 22% for predicting no change", "least_change_taken_as_resolved": "4%"}, "mean coordination number": {"bar": "missed, with an error in a change of 13% (15% among films), against a bar of 10% and 69% for predicting no change", "least_change_taken_as_resolved": "17%"}}, "failed": {"Tauc gap, between like materials": "an error in a change of 29%, against a bar of 9% and 24% for predicting no change"}}, "atoms_in_the_cell": {"As": 32, "Sn": 7, "Te": 61}, "density_g_per_cm3": 5.647, "youngs_modulus_gpa": 24.164, "mean_coordination": 2.58, "mean_bond_length_angstrom": 2.746, "formation_energy_ev_per_atom": 0.071, "refractive_index": 5.035, "tauc_gap_ev": 0.347, "bulk_modulus_gpa": 18.459, "shear_modulus_gpa": 9.426, "hse06_gap_between_levels_at_gamma_ev": 0.524, "failures": ["It gave no response to a field. The electrons didn't reach self-consistency."], "structure_from_the_learned_potential": {"cubic_cell_side_angstrom": 14.672, "positions_angstrom": {"As": [[5.638, 7.998, 11.538], [9.043, 14.01, 8.559], [4.926, 0.689, 1.1], [0.576, 8.967, 9.688], [13.897, 9.442, 13.543], [12.411, 2.168, 6.362], [3.989, 2.984, 4.933], [12.0, 9.442, 7.785], [3.751, 9.653, 11.742], [2.973, 11.218, 8.064], [5.086, 11.7, 11.429], [10.227, 10.788, 6.656], [8.517, 2.126, 6.077], [7.429, 8.369, 0.29], [0.639, 6.653, 4.214], [9.963, 13.765, 4.788], [2.768, 1.128, 3.699], [2.913, 2.103, 1.445], [0.281, 8.571, 5.79], [0.277, 4.454, 14.363], [12.705, 5.297, 13.651], [7.939, 2.332, 14.155], [0.411, 1.608, 4.412], [12.037, 4.138, 2.559], [9.234, 7.652, 3.733], [8.057, 14.37, 6.26], [0.677, 10.663, 2.255], [12.517, 8.302, 5.654], [3.015, 9.164, 9.434], [14.421, 11.334, 12.013], [14.232, 2.052, 8.074], [14.423, 7.805, 2.172]], "Sn": [[6.709, 4.531, 1.768], [5.205, 10.298, 3.069], [10.391, 5.589, 6.908], [13.894, 12.366, 5.207], [5.192, 13.966, 4.735], [3.881, 5.8, 7.431], [7.615, 5.474, 12.2]], "Te": [[9.18, 5.032, 4.135], [10.557, 11.612, 13.014], [6.644, 11.32, 5.476], [4.858, 7.235, 14.217], [12.151, 6.286, 9.681], [12.146, 11.617, 10.725], [6.909, 14.527, 10.004], [12.095, 6.713, 1.768], [6.425, 8.445, 8.754], [0.891, 0.202, 6.65], [3.07, 13.199, 12.15], [3.935, 5.49, 10.221], [9.356, 0.233, 0.219], [11.354, 3.319, 0.049], [6.314, 11.523, 13.747], [13.073, 11.484, 1.104], [9.473, 10.125, 1.23], [2.106, 13.236, 9.488], [3.951, 12.489, 0.616], [12.026, 10.256, 4.006], [10.189, 1.596, 3.967], [8.796, 2.905, 11.759], [10.607, 14.525, 12.487], [6.391, 2.19, 8.427], [7.66, 11.848, 2.454], [5.689, 1.225, 13.308], [14.638, 3.745, 2.195], [3.078, 7.48, 3.657], [14.294, 13.159, 13.947], [0.581, 7.634, 12.018], [9.745, 7.281, 10.674], [0.419, 6.99, 7.902], [12.992, 4.653, 5.677], [2.255, 10.136, 0.228], [2.173, 2.066, 10.583], [11.377, 8.745, 13.289], [2.638, 12.183, 4.84], [6.672, 7.682, 2.986], [6.245, 4.735, 6.442], [1.652, 13.211, 2.43], [1.41, 6.743, 0.388], [7.756, 9.447, 12.214], [13.576, 14.604, 3.03], [3.998, 8.321, 6.147], [6.858, 1.51, 2.634], [8.84, 8.416, 6.269], [1.257, 4.746, 10.682], [8.95, 11.414, 8.956], [13.051, 0.289, 9.581], [14.636, 1.068, 11.825], [10.321, 2.653, 7.975], [12.745, 4.016, 11.173], [5.632, 11.35, 8.214], [8.932, 6.194, 0.081], [1.987, 4.133, 6.225], [4.266, 0.893, 7.102], [3.674, 4.39, 2.511], [11.727, 13.565, 6.758], [7.797, 5.806, 8.958], [5.12, 4.48, 13.68], [13.991, 11.142, 7.967]]}}, "structure_relaxed_by_dft": {"cubic_cell_side_angstrom": 14.795, "positions_angstrom": {"As": [[5.706, 8.081, 11.636], [9.055, 14.181, 8.801], [4.948, 0.58, 1.073], [0.551, 8.983, 9.679], [13.912, 9.599, 13.88], [12.547, 2.174, 6.391], [4.077, 3.019, 5.074], [12.005, 9.354, 7.871], [3.787, 9.745, 11.767], [2.979, 11.315, 8.11], [5.156, 11.808, 11.515], [10.288, 10.855, 6.849], [8.597, 2.125, 6.153], [7.607, 8.406, 0.232], [0.59, 6.759, 4.065], [10.055, 13.824, 5.022], [2.848, 1.155, 3.87], [3.002, 2.066, 1.569], [0.148, 8.636, 5.754], [0.24, 4.257, 14.467], [12.781, 5.137, 13.824], [7.924, 2.28, 14.192], [0.451, 1.641, 4.568], [12.204, 4.254, 2.671], [9.22, 7.845, 3.781], [8.134, 14.507, 6.484], [0.63, 10.831, 2.384], [12.488, 8.406, 5.621], [3.03, 9.259, 9.437], [14.562, 11.382, 12.229], [14.358, 2.105, 8.185], [14.514, 7.889, 1.989]], "Sn": [[6.985, 4.303, 1.622], [5.395, 10.36, 2.821], [10.725, 5.73, 6.849], [13.976, 12.511, 5.444], [5.182, 14.19, 4.94], [4.004, 5.994, 7.384], [7.443, 5.375, 12.211]], "Te": [[9.445, 5.225, 4.17], [10.579, 11.972, 13.045], [6.789, 11.47, 5.176], [4.863, 7.35, 14.282], [12.3, 6.167, 9.917], [12.306, 11.702, 10.902], [6.717, 14.713, 9.884], [12.143, 6.841, 1.998], [6.491, 8.453, 8.805], [0.956, 0.262, 6.805], [3.124, 13.316, 12.243], [3.881, 5.641, 10.189], [9.341, 0.202, 0.115], [11.484, 3.212, 0.248], [6.176, 11.447, 13.91], [13.155, 11.66, 1.19], [9.788, 9.94, 1.025], [2.161, 13.352, 9.565], [3.89, 12.699, 0.584], [12.048, 10.525, 4.137], [10.315, 1.442, 4.022], [8.713, 2.854, 11.78], [10.62, 14.782, 12.459], [6.501, 2.386, 8.353], [8.01, 11.817, 2.539], [5.648, 1.163, 13.412], [0.046, 3.845, 2.259], [3.112, 7.485, 3.65], [14.411, 13.271, 14.087], [0.486, 7.764, 12.414], [9.955, 7.376, 10.748], [0.27, 7.015, 7.845], [13.227, 4.636, 5.678], [2.242, 10.248, 0.408], [2.129, 2.229, 10.557], [11.437, 8.905, 13.428], [2.867, 12.192, 4.805], [6.744, 7.632, 2.924], [6.332, 4.916, 6.363], [1.676, 13.369, 2.589], [1.363, 6.596, 0.166], [7.793, 9.586, 12.302], [13.81, 14.642, 3.235], [3.779, 8.519, 6.084], [7.041, 1.208, 2.539], [8.683, 8.655, 6.327], [1.244, 4.894, 10.807], [8.989, 11.546, 9.098], [13.145, 0.366, 9.701], [0.118, 0.982, 11.92], [10.449, 2.816, 7.955], [12.825, 3.882, 11.471], [5.626, 11.342, 8.078], [8.974, 6.218, 14.578], [2.072, 4.325, 6.205], [4.159, 1.15, 7.265], [3.977, 4.321, 2.458], [11.847, 13.793, 7.01], [7.988, 5.96, 9.152], [5.088, 4.582, 13.878], [14.167, 10.912, 8.209]]}}, "run_times": ["melt and quench on a learned NEP in LAMMPS, and an anneal on PET-MAD-S 1.6, 6 runs (100 atoms): 1,003 to 1,765 s each on 4 vCPUs (AMD EPYC).", "r²SCAN+rVV10 relaxation in VASP, 6 runs (100 atoms): 728 to 1,794 s each on 16 vCPUs (AMD EPYC).", "r²SCAN response to a field in VASP, with no result, 3 runs: 73 to 12,685 s each on 16 vCPUs (AMD EPYC, Intel Xeon).", "r²SCAN+rVV10 elastic constants in VASP, 6 runs (100 atoms): 1,165 to 2,576 s each on 16 vCPUs (AMD EPYC).", "HSE06 levels in VASP, 4 runs (100 atoms): 221 to 476 s each on 16 vCPUs (AMD EPYC).", "r²SCAN optical spectrum in VASP, 4 runs (100 atoms): 683 to 1,313 s each on 16 vCPUs (AMD EPYC).", "r²SCAN response to a field in VASP (100 atoms): 1,717 s on 16 vCPUs (Intel Xeon).", "r²SCAN+rVV10 force constants in VASP (100 atoms): 886 s on 16 vCPUs (AMD EPYC)."]}